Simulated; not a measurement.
{"formula": "FeBe4Si", "space_group": "F-43m", "property": "relaxed structure and formation energy", "method": {"name": "r²SCAN", "program": "dft", "known_error": "On alloys and other crystals with few anions or none in our tests, it missed measured formation enthalpies by 0.05 eV per atom and volumes by 1.5% on average. Its competing phases and elements may have used any of our builds. Put on one zero, their energies agreed within 0.13 meV per atom in nine of ten, but about one magnetic run in fifty ended in another state."}, "notes": ["A learned potential took the relaxation's first steps, and DFT finished it. No distortion of lower symmetry was looked for, except any that an order of spins or orbitals brings, so the crystal may be unstable against one.", "The hull is built from a list of measured and predicted phases of these elements, in the same method. Most of those were relaxed by a learned potential and then loosely by DFT, which in a few left the potential's cell as it was.", "In our tests the cohesive energies of 22 transition metals missed by 0.4 eV per atom on average, and a compound carries its elements' errors in proportion.", "The formation energy is relative to ferromagnetic bcc Fe, hcp Be and diamond Si.", "Our list of phases has no other structure of this formula, so none was compared.", "r²SCAN puts the magnetic metals Cr, Fe and Co too low in energy beside many of their compounds, so one that has been made can seem unstable, most of all where that element is among its competing phases. In our tests, the formation energies of CoSb, Co₂P, Zr₂Co, HfCo₂, FeGe, FeSi and Cr₃Si lay about 0.1 to 0.2 eV per atom above measured ones, but those of Pt's alloys with Cr or Fe (CrPt₃, FePt, FePt₃ and Fe₃Pt) lay about as far below.", "In an intermetallic compound, boride, carbide or silicide of a transition metal, the gap in r²SCAN can be too wide as well as too narrow."], "values": {"formation_energy_eV_per_atom": -0.162, "energy_above_hull_meV_per_atom": 0, "cohesive_energy_eV_per_atom": 4.25, "band_gap_eV": 0.87, "gap_is_direct": false, "least_direct_gap_eV": 0.97, "density_g_per_cm3": 4.06, "volume_Å3_per_atom": 8.17, "magnetic_order": "none", "dimensions_of_bonding": 3, "is_polar": false, "nearest_neighbours_Å": {"Be–Be": 2.04, "Be–Si": 2.41, "Fe–Be": 2.41}, "neighbours": {"Fe": "12 Be at 2.41 Å and 4 Si at 2.52 Å", "Be": "6 Be (3 at 2.04 and 3 at 2.07 Å), 3 Fe at 2.41 Å and 3 Si at 2.41 Å [icosahedron]", "Si": "12 Be at 2.41 Å and 4 Fe at 2.52 Å"}, "lowest_mixture_of_other_formulas": [{"formula": "FeBeSi", "space_group": "Fdd2", "share_of_atoms": 0.5, "formation_energy_eV_per_atom": -0.27, "structure_is_from": "Alexandria"}, {"formula": "Be", "share_of_atoms": 0.5}], "energy_above_that_mixture_meV_per_atom": -27}, "structure": {"cell": {"a": 5.81}, "sites": [["Fe", "4a", 0, 0, 0], ["Be", "16e", 0.6257, 0.6257, 0.6257], ["Si", "4c", 0.25, 0.25, 0.25]], "relaxed_in": "r²SCAN", "before_relaxation": {"source": "a calculated one from the Alexandria database", "space_group": "F-43m", "cell": {"a": 5.843}, "sites": [["Fe", "4a", 0, 0, 0], ["Be", "16e", 0.6257, 0.6257, 0.6257], ["Si", "4c", 0.25, 0.25, 0.25]]}}, "notes_on_the_results": {"notes": ["The relaxed crystal is itself among the listed phases, one from Alexandria.", "No moments survive from a start with parallel spins.", "The band gap is indirect, from X to a point near k = (0.39, 0, 0). The least direct gap lies at W. Here k is in the reciprocal axes of the conventional cell."]}, "run_times": {"relaxation_and_ground_state": ["The learned potential PET-OMat, first guess at the structure, which DFT may not use (6 atoms): 10 s on 4 vCPUs (Intel Xeon).", "r²SCAN single point, 2 runs (6 atoms): 3 s (9×9×9 k-mesh) and 5 s (6×6×6 k-mesh, spin-polarised) on 4 vCPUs (AMD EPYC).", "r²SCAN relaxation (6 atoms, 7×7×7 k-mesh, 6 steps): 5 s on 4 vCPUs (AMD EPYC).", "r²SCAN single point with band energies, 3 runs (6 atoms, 432 k-points): from 2 s (bands at 6 k-points) to 4 s (bands at 39 k-points) on 4 vCPUs (AMD EPYC), summing to 10 s.", "Together these used 2.2 vCPU-minutes."]}}